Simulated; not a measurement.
{"film": "Rh", "face": "Rh(211)", "precursor": "Rh(EtCp)(chd)", "co_reactants": ["O2"], "abbreviations": {"EtCpH": "1-ethylcyclopentadiene, C7H10", "EtCp": "ethylcyclopentadienyl, C7H9", "chd": "1,3-cyclohexadiene, C6H8", "C6H6": "benzene, C6H6"}, "about": "A calculated cycle of thermal atomic layer deposition (ALD), in growth on one face of the film itself, so it says nothing of nucleation on another material. Its values are calculated, and use a measurement only where they say so. The precursor and the process may never have been tried, and volatility wasn't calculated. * marks an adsorbed species, (g) a gas and (s) a solid. Formulas show which atoms are joined, and no multiple bonds.", "caveat": "In rev-vdW-DF2's tests of this slab with Cl, CO and an adatom, a finer k-mesh than the energies' moved an energy of adsorption by up to 0.02 eV (1.3%), a wider cell (where the site was the same) by 0.006 eV (0.4%), and more held layers by 0.03 eV (1.7%), where the percentages are of those energies' mean size. The clean slab has no moment in rev-vdW-DF2, but r²SCAN+rVV10 has a magnetic state that is 2 meV an atom lower, which isn't used.", "series": ["Thermal ALD on Rh(211) with O2, in which the metal's precursor changes", "Thermal ALD on Rh(211) from Rh(EtCp)(chd), in which the co-reactant changes", "Thermal ALD from Rh(EtCp)(chd) and O2, in which the film or its face changes"], "conditions": "Rh(EtCp)(chd) at 10 Pa for 2 s, then O2 at 100 Pa for 10 s, each followed by 5 s in vacuum.", "method": {"slab": "The slab was cut from the crystal at rev-vdW-DF2's lattice (a = 3.811 Å), and is 8.4 Å thick, with its lowest 50% of atoms held. It has (111) terraces three atoms wide, between (100) steps.", "dft": "Plane-wave PAW DFT in our DFT code. Each adsorbed fragment and each step was calculated alone on a slab about 11 to 14 Å wide. Learned potentials proposed poses and paths, and rev-vdW-DF2 gave the structures and the adsorbates' harmonic vibrations. r²SCAN+rVV10, optB88-vdW and RPBE are single points on those. optB88-vdW is close kin to rev-vdW-DF2, so their agreement shows little. RPBE has no dispersion, and can leave a molecule unbound on those structures, which acts as a false barrier to its landing, so its kinetics means little for bulky precursors.", "network": "The steps were listed by rule: the loss of each ligand, the scissions of small fragments, chosen transfers of H and of ligands, and the ways to volatile products. A step outside that list may be faster. A metal complex or silane that any of our cycles doses is taken only in the pose in which it lands, even where a step makes it on the face. Some have a form that is lower by 0.2 to about 2 eV, so such a step can be far too slow. A larger ligand breaks down only by the one or two routes that a rough search with the learned potential PET-MAD found easiest, and takes H in one order. That choice matters: for one Ru precursor, adding other cycles' carbon fragments cut the growth 7 to 600 times, and the precursor's own deposition thousands of times.", "rates": "Harmonic transition-state theory, on the adsorbates' own modes less a saddle's lowest, with those under 50 cm⁻¹ raised to that, and ideal gases with their full entropy. There's no tunnelling, and equivalent paths count once. Diffusion and a molecule's landing in its adsorbed state are assumed to have no barrier. An atom joins or leaves a solid, with no barrier, as a bare adatom. On a flat face a lone one usually lies well above the solid, so the last ligand may leave more easily at a real step or island. A metal atom can also do so with one of the face's O, as at a kink, and in a further run with one halogen. Either can give etching, which may or may not be real. Where DFT's layers of a compound film's own elements, or of Al or Zn, gather into islands, atoms also pass straight between those and the solids, which can speed etching as well as growth, though a step's values are a lone adatom's. Other atoms first have to leave theirs.", "simulation": "Our own mean-field rate equations, with 15 sites a nm² and nothing fitted to measurements, ran from the clean face for up to 100 cycles. Residues can go on building up for thousands, so even a growth that isn't marked as still changing may later fall, or stop. By-products never return, one with a metal, Si or B but no C or H leaves no faster than its vapour pressure in that functional allows (where it isn't also a reactant, and the calculated solids and 100 Pa of O2 can make it up; RPBE's is often many powers of ten above the others', and can give false etching), and the face keeps its structure. In a cycle, residues stay on top and block the face, and a solid that their chemical potentials favour is only noted. The precursor was also run by itself, on the steps that all its cycles on this face share, and once more with its metal's carbides, nitrides, oxides and phosphides free to grow and one atomic layer of the film within reach. Any carbon of its own can also become graphite, with no barrier, in a third such run, and in no other. In those three its own O, and its N except on a nitride, are crowded as its other fragments are. No other solid has a surface of its own, so the model can miss the growth of an oxide that ends a real window. The cycles ended sooner only where they repeated exactly, or were very slow to integrate. Any others are marked as still changing if their deposit varied by over 5% plus 0.005 atoms a nm² in the last 30, unless they swing. A swing's mean can depend on the time steps. Bare foreign adatoms that are under 1e-20 a site name no solid, unless the face also holds islands of them, or bare carbon chains.", "crowding": "A fragment's binding weakens as in DFT's layers of it, or of one with the same two or more atoms other than H, and steeply beyond the densest, which a small cell can make too sharp for a large ligand. Any other, and NH3, is raised by the layer's spreading pressure times its van der Waals footprint, and if it's volatile by at most its binding. Any attraction in DFT's layers is left out, unless single atoms gather into islands. A gas with a calculated vapour pressure counts as volatile above 1e-4 Pa, a sharp switch that can itself start or stop the growth. Only this cycle's own layers lend their curves, so another cycle on this face may crowd the same fragment differently. A molecule that may lie on top of the layer takes almost no room, so one that evaporates slowly can pile up past a layer. A metal complex's saddle is raised as its reactants are, and any other by the mean of its two sides. There are no hydrogen bonds between unlike species, so NH3 and H2O are hindered too much. In 5678 of our rev-vdW-DF2 calculations of a fragment or a saddle in a layer of another, made after this rule was chosen, the mean rise was 0.52 eV, and 0.80 eV by this rule, whose mean error was 0.50 eV (77% of the rises' mean size). 40% of those layers were of O, CO, Cl or F, and 75% on pure metals. A full layer can jam, since a step's products need their whole size in it, which can give a false lack of growth. Growth can be very sensitive to those sizes: making one residue 7% smaller cut one cycle's a hundredfold, and giving fragments that differ only in H their own sizes, in place of one, moved some onsets by over 200 K, in several functionals alike. The model also assumes that H crowds only H, that bare metal atoms crowd only each other, that a co-reactant's own O, N, halogen, Si, B, Al or Zn species crowd only each other (but for O beside a halide or oxide precursor), and that all the rest crowd each other. In DFT's layers those groups do crowd each other. The assumption stands in for a real layer's defects and for reactions on top of it, so the groups' amounts can add up to more than a real face holds. One further run has a single group. Where a layer was calculated in two cells, and its lone fragment binds more strongly in the wider one than in the narrower, that gain is left out, as is any smaller repulsion."}, "checks_against_measurements": ["This model missed our pass mark against published processes (70% of each outcome right, and temperatures within 50 K, better than guessing their median and 75% in order). So did an earlier version, whose cases guided its changes. It ran at its own doses, on flat faces, and is fitted to no case, but wasn't built blind to any. Growth counted, self-limited or not, at any temperature that the paper tried, unless one foreign solid stayed favoured. The figures are rev-vdW-DF2's. Its new cases are too few for a pass. Of 6 processes that grew the metal, it grew it in 3, but all of those are just old cases with one more dose. In 6 that grew an oxide or a nitride, it grew no metal, but nothing else either. For 7 precursors, its temperatures of decomposition were a mean 219 K from the published ones (42% of the absolute temperature; +162 K with its sign), or 120 K (23%; +40 K) if their carbon can become graphite, against 85 K for guessing their median. Many of the published ones are only upper bounds, and one is disputed. On the old cases, which are no test of the changes, it grew the metal in 19 of the 24 that did (RPBE in 4, and rev-vdW-DF2 in 2 if every adsorbate crowds every other), and wrongly in 3 of the 11 that didn't. It was off by 78 K (16%; +58 K) in 18 lowest reported temperatures of growth, against 47 K for guessing, and by 267 K (50%; +255 K) in 8 of decomposition, or 126 K (24%; +37 K) with graphite, against 86 K. Temperatures outside 50 to 650 °C count as those ends, and without graphite 9 of the 15 precursors didn't decompose below 650 °C. Most of the processes that grew the metal burn the ligands of Ru, Rh or Ir, and none confirms the model's growth from a chloride, or of a silicide or an aluminide.", "Against the tabulated enthalpies of 26 whole reactions of 12 precursors (halides, carbonyls and RuO₄), for each molecule of precursor, the mean absolute error was 1.57 eV (47% of the mean size) in rev-vdW-DF2, 1.59 (47%) in r²SCAN+rVV10, 1.94 (57%) in optB88-vdW and 1.76 (52%) in RPBE. Every one was too far uphill in every method, so the methods' spread doesn't show this error. VASP repeated three of them in all but RPBE, and was a further 0.05 to 0.36 eV uphill (2% to 13% of the error). In rev-vdW-DF2, 93 differences between them of over 0.3 eV (5.1 on average) were 15% off, and 95% had the right sign. So rev-vdW-DF2 missed our pass mark (0.5 eV and 15%). For 3 that burn two precursors' ligands, the mean absolute error was 5.53 eV (8.9% of the mean size) in rev-vdW-DF2, 4.46 (7.1%) in r²SCAN+rVV10, 5.67 (9.1%) in optB88-vdW and 4.88 (7.8%) in RPBE. So rev-vdW-DF2 missed our pass mark (the same).", "Against 15 barriers of small molecules on Ru, Rh, Ir and NiAl, derived from measurements (three are those of functionals that match molecular beams, one of them RPBE), the mean absolute error was 0.41 eV (46% of the mean size) in rev-vdW-DF2, 0.50 (55%) in r²SCAN+rVV10, 0.35 (39%) in optB88-vdW and 0.16 (18%) in RPBE. On average rev-vdW-DF2 put the 7 from the gas 0.56 eV (77%) too low, the 5 splittings on the surface 0.29 eV (31%) too low and the 3 recombinations 0.28 eV (22%) too high. In rev-vdW-DF2, 29 differences between them of over 0.2 eV (0.87 on average) were 58% off, and 86% had the right sign. So rev-vdW-DF2 missed our pass mark (0.2 eV and 25%, with differences under 50% off and 85% right in sign). RPBE met it. Trends between faces are barely tested. No measured case had a halogen, a precursor or a large ligand, or was on Mo or a silicide.", "Against 9 binding energies of H, O and small molecules on Ru, Rh and Ir, derived from measurements, the mean absolute error was 0.33 eV (29% of the mean size) in rev-vdW-DF2, 0.49 (43%) in r²SCAN+rVV10, 0.33 (29%) in optB88-vdW and 0.29 (25%) in RPBE. In rev-vdW-DF2, all of them were too strong. RPBE's error is mostly that of NH₃ and two alkanes, which it binds too weakly or not at all. In rev-vdW-DF2, 7 differences between them of over 0.2 eV (0.61 on average) were 25% off, and 100% had the right sign. So rev-vdW-DF2 missed our pass mark (0.2 eV and 25%, with differences under 50% off and 85% right in sign). Trends between faces are barely tested. No measured case had a halogen, a precursor or a large ligand, or was on Mo or a compound."], "this_network": {"fragments": 127, "steps": {"with a saddle": 215, "with no saddle on their lowest proposed path": 1, "with an estimated top": 2, "left out for want of a value": 1}, "layers": 12, "left_out": ["Rh(EtCp)(chd)* + O* → Rh(EtCp)* + cyclo[CH(O)CHCH2CH2CHCH]*"]}, "how_steps_are_given": "Each functional's list is the reaction energy and the barrier (electronic, in eV), and log10 of the rate constant per second at 200, 300 and 400 °C. All are for the bare face, and count from reactants that lie apart, so crowding changes them. A rate is the constant times each reactant's coverage, and a landing's is for one site at its dose's pressure. The bonds and the prefactor are rev-vdW-DF2's, and the prefactor goes with the electronic barrier at 300 °C. The lists of fastest steps rank only scissions, chosen transfers and desorption, and not additions or most other reverse steps, which may be faster.", "cycle": {"simulation": "rev-vdW-DF2's at 275 °C", "outcome": "self-limited growth", "its last cycle's balance for each Rh atom, to two figures, without traces but with side reactions, which an endless supply of gas can make huge": "Rh(EtCp)(chd)(g) + 11 O2(g) → Rh(s) + 0.053 chd(g) + 0.65 C6H6(g) + 7.5 CO2(g) + 1.3 CO(g) + 0.14 H2(g) + 6.2 H2O(g)", "route": "One closed route along that cycle's net flows, for one unit of Rh. Others run beside it, so its net reaction needn't be the balance.", "net": {"reaction": "Rh(EtCp)(chd)(g) + 69/4 O2(g) → Rh(s) + 13 CO2(g) + 17/2 H2O(g)", "electronic energy, and free energy at 200, 300 and 400 °C with each gas at 1 bar, in eV": {"rev-vdW-DF2": [-71.6, -73.15, -73.55, -73.97], "r²SCAN+rVV10": [-70.88, -72.42, -72.83, -73.25], "optB88-vdW": [-71.67, -73.21, -73.62, -74.04], "RPBE": [-70.66, -72.2, -72.61, -73.02]}, "agreement": "The functionals agree on the sign at 300 °C, where they differ by up to 1.01 eV, or 1% of its mean size.", "by_other_methods": {"about": "Enthalpy at 298 K, partly from measurement. The gases and the solid's free atoms are in each method, in Gaussians, with rev-vdW-DF2's vibrations. The atoms condense by their elements' measured enthalpies of sublimation (CRC Handbook, 2000), and a compound forms from its elements in rev-vdW-DF2. It has no spin–orbit coupling, whose lowering of a heavy atom would put deposition further downhill. No rate or simulation uses it. Against the tabulated enthalpies of 12 reductions of gaseous halides and oxides by H₂, the mean absolute error was 0.46 eV (20% of the mean size) in ωB97M-V, 0.55 (23%) in ωB97M(2) and 0.35 (15%) in CCSD(T). So ωB97M-V missed our pass mark (0.5 eV and 15%). On the 26 reactions by which the slabs' methods were checked, the mean absolute error was 0.72 eV (21% of the mean size) in ωB97M-V, 0.85 (25%) in ωB97M(2) and 0.32 (9.4%) in CCSD(T). On the 3 that burn ligands, the mean absolute error was 1.68 eV (2.7% of the mean size) in ωB97M-V, 1.68 (2.7%) in ωB97M(2) and 0.32 (2.1%) in CCSD(T) (on the 1 that gave a value). No scored case had Rh or Ir.", "enthalpy_at_25_°C_eV": {"CCSD(T)": -75.81, "ωB97M-V": -74.89, "ωB97M(2)": -74.55}}}, "doses": [{"dose": "Rh(EtCp)(chd)", "sum": "Rh(EtCp)(chd)(g) + 23/2 O* → Rh(s) + 2 CCHCHCHC* + 3 CO2(g) + 11/2 H2O(g)", "steps": [{"step": "Rh(EtCp)(chd)(g) → Rh(EtCp)(chd)*", "rev-vdW-DF2": [-3.63, 0.0, 3.7, 3.6, 3.6], "r²SCAN+rVV10": [-4.24, 0.0, 3.7, 3.6, 3.6], "optB88-vdW": [-3.56, 0.0, 3.7, 3.6, 3.6], "RPBE": [-0.45, 0.0, 3.6, 2.6, 2.0]}, {"step": "Rh(EtCp)(chd)* → Rh(chd)* + (EtCp)*", "note": "Its top is the highest of several saddles.", "rev-vdW-DF2": [-1.62, 0.17, 11.6, 11.9, 12.1], "r²SCAN+rVV10": [-1.68, 0.18, 11.5, 11.8, 12.0], "optB88-vdW": [-1.65, 0.09, 12.5, 12.6, 12.7], "RPBE": [-1.93, 0.08, 12.6, 12.7, 12.8], "bonds_at_the_saddle": "Rh–C 2.35 Å", "log10_prefactor": 13.4}, {"step": "Rh(chd)* → Rh(cyclo[CH2CHCHCHCHCH])* + H*", "rev-vdW-DF2": [-0.44, 0.32, 10.6, 11.0, 11.3], "r²SCAN+rVV10": [-0.55, 0.3, 10.8, 11.2, 11.5], "optB88-vdW": [-0.35, 0.41, 9.7, 10.3, 10.7], "RPBE": [-0.31, 0.42, 9.5, 10.1, 10.6], "bonds_at_the_saddle": "C–H 1.46 Å", "log10_prefactor": 13.8}, {"step": "(EtCp)* → cyclo[C(CHCH3)CHCHCHCH]* + H*", "rev-vdW-DF2": [-0.36, 0.36, 10.0, 10.5, 10.8], "r²SCAN+rVV10": [-0.47, 0.31, 10.5, 10.9, 11.2], "optB88-vdW": [-0.31, 0.44, 9.1, 9.8, 10.2], "RPBE": [-0.02, 0.5, 8.5, 9.3, 9.8], "bonds_at_the_saddle": "C–H 1.42 Å", "log10_prefactor": 13.6}, {"step": "Rh(cyclo[CH2CHCHCHCHCH])* → Rh* + cyclo[CH2CHCHCHCHCH]*", "rev-vdW-DF2": [0.07, 0.62, 6.4, 7.5, 8.3], "r²SCAN+rVV10": [0.1, 0.65, 6.0, 7.2, 8.0], "optB88-vdW": [0.05, 0.59, 6.7, 7.8, 8.5], "RPBE": [0.08, 0.61, 6.4, 7.5, 8.3], "bonds_at_the_saddle": "Rh–C 3.25 Å", "log10_prefactor": 12.9}, {"step": "cyclo[C(CHCH3)CHCHCHCH]* → cyclo[C(CHCH2)CHCHCHCH]* + H*", "rev-vdW-DF2": [-0.35, 0.35, 9.9, 10.3, 10.7], "r²SCAN+rVV10": [-0.42, 0.31, 10.3, 10.7, 11.0], "optB88-vdW": [-0.28, 0.47, 8.6, 9.3, 9.8], "RPBE": [-0.34, 0.44, 9.0, 9.6, 10.0], "bonds_at_the_saddle": "C–H 1.37 Å", "log10_prefactor": 13.4}, {"step": "cyclo[C(CHCH2)CHCHCHCH]* → cyclo[C(CHCH)CHCHCHCH]* + H*", "rev-vdW-DF2": [0.24, 0.75, 6.3, 7.5, 8.3], "r²SCAN+rVV10": [0.16, 0.74, 6.3, 7.5, 8.3], "optB88-vdW": [0.36, 0.85, 5.2, 6.5, 7.5], "RPBE": [0.54, 0.96, 4.0, 5.5, 6.6], "bonds_at_the_saddle": "C–H 1.64 Å", "log10_prefactor": 14.0}, {"step": "cyclo[C(CHCH)CHCHCHCH]* → cyclo[C(CHCH)CCHCHCH]* + H*", "rev-vdW-DF2": [-0.11, 0.56, 9.0, 9.8, 10.3], "r²SCAN+rVV10": [-0.25, 0.49, 9.7, 10.4, 10.8], "optB88-vdW": [0.03, 0.7, 7.4, 8.5, 9.2], "RPBE": [0.29, 0.95, 4.8, 6.3, 7.4], "bonds_at_the_saddle": "C–H 1.58 Å", "log10_prefactor": 14.7}, {"step": "cyclo[C(CHCH)CCHCHCH]* → cyclo[C(CCH)CCHCHCH]* + H*", "rev-vdW-DF2": [-0.21, 0.47, 9.3, 10.0, 10.5], "r²SCAN+rVV10": [-0.31, 0.43, 9.8, 10.4, 10.8], "optB88-vdW": [-0.14, 0.56, 8.4, 9.2, 9.8], "RPBE": [-0.16, 0.53, 8.7, 9.5, 10.1], "bonds_at_the_saddle": "C–H 1.56 Å", "log10_prefactor": 14.2}, {"step": "cyclo[CH2CHCHCHCHCH]* → C6H6* + H*", "rev-vdW-DF2": [-0.6, 0.38, 10.1, 10.6, 11.0], "r²SCAN+rVV10": [-0.7, 0.34, 10.5, 10.9, 11.3], "optB88-vdW": [-0.55, 0.46, 9.2, 9.8, 10.3], "RPBE": [-0.49, 0.5, 8.7, 9.5, 10.1], "bonds_at_the_saddle": "C–H 1.44 Å", "log10_prefactor": 13.9}, {"step": "C6H6* → cyclo[CCHCHCHCHCH]* + H*", "rev-vdW-DF2": [0.23, 0.89, 5.6, 7.0, 8.0], "r²SCAN+rVV10": [0.06, 0.78, 6.8, 7.9, 8.8], "optB88-vdW": [0.37, 1.05, 3.9, 5.6, 6.8], "RPBE": [0.63, 1.29, 1.4, 3.5, 5.0], "bonds_at_the_saddle": "C–H 1.58 Å", "log10_prefactor": 14.8}, {"step": "cyclo[CCHCHCHCHCH]* → cyclo[CCCHCHCHCH]* + H*", "rev-vdW-DF2": [0.13, 0.75, 6.4, 7.6, 8.4], "r²SCAN+rVV10": [0.21, 0.81, 5.8, 7.1, 8.0], "optB88-vdW": [0.15, 0.81, 5.8, 7.1, 8.0], "RPBE": [0.03, 0.79, 6.0, 7.3, 8.1], "bonds_at_the_saddle": "C–H 1.59 Å", "log10_prefactor": 14.2}, {"step": "cyclo[CCCHCHCHCH]* → cyclo[CCCCHCHCH]* + H*", "rev-vdW-DF2": [0.3, 0.93, 4.8, 6.3, 7.4], "r²SCAN+rVV10": [0.26, 0.91, 5.1, 6.6, 7.6], "optB88-vdW": [0.26, 1.0, 4.1, 5.7, 6.9], "RPBE": [0.07, 1.04, 3.7, 5.4, 6.6], "bonds_at_the_saddle": "C–H 1.70 Å", "log10_prefactor": 14.5}, {"step": "cyclo[CCCCHCHCH]* → CCHCHCHCC*", "rev-vdW-DF2": [-0.63, 0.52, 7.7, 8.6, 9.2], "r²SCAN+rVV10": [-0.79, 0.48, 8.1, 8.9, 9.5], "optB88-vdW": [-0.44, 0.64, 6.4, 7.5, 8.3], "RPBE": [-0.25, 0.76, 5.2, 6.5, 7.4], "bonds_at_the_saddle": "C–C 1.87 Å", "log10_prefactor": 13.2}, {"step": "Rh* → Rh(s)", "reaction_energy_eV": {"rev-vdW-DF2": -0.4, "r²SCAN+rVV10": -0.39, "optB88-vdW": -0.38, "RPBE": -0.34}}, {"step": "cyclo[C(CCH)CCHCHCH]* + O* → cyclo[C(CCHO)CCHCHCH]*", "rev-vdW-DF2": [0.21, 1.53, -3.3, -0.4, 1.6], "r²SCAN+rVV10": [0.19, 1.64, -4.5, -1.4, 0.8], "optB88-vdW": [0.2, 1.51, -3.1, -0.3, 1.7], "RPBE": [0.27, 1.55, -3.5, -0.6, 1.4], "bonds_at_the_saddle": "O–C 2.05 Å", "log10_prefactor": 13.0}, {"step": "cyclo[C(CCHO)CCHCHCH]* → cyclo[C(CCO)CCHCHCH]* + H*", "rev-vdW-DF2": [-0.05, 0.7, 7.4, 8.5, 9.3], "r²SCAN+rVV10": [-0.04, 0.71, 7.3, 8.4, 9.2], "optB88-vdW": [-0.02, 0.75, 6.9, 8.1, 8.9], "RPBE": [-0.17, 0.74, 7.0, 8.1, 9.0], "bonds_at_the_saddle": "C–H 1.68 Å", "log10_prefactor": 14.7}, {"step": "cyclo[C(CCO)CCHCHCH]* → cyclo[C(C)CCHCHCH]* + CO*", "rev-vdW-DF2": [-0.69, 0.37, 9.4, 10.0, 10.5], "r²SCAN+rVV10": [-0.76, 0.37, 9.4, 10.0, 10.5], "optB88-vdW": [-0.7, 0.41, 9.0, 9.7, 10.2], "RPBE": [-0.91, 0.36, 9.5, 10.1, 10.6], "bonds_at_the_saddle": "C–C 1.85 Å", "log10_prefactor": 13.3}, {"step": "cyclo[C(C)CCHCHCH]* → CCHCHCHCC*", "rev-vdW-DF2": [-0.44, 0.71, 6.2, 7.4, 8.3], "r²SCAN+rVV10": [-0.43, 0.74, 5.8, 7.2, 8.1], "optB88-vdW": [-0.44, 0.74, 5.8, 7.2, 8.1], "RPBE": [-0.54, 0.72, 6.0, 7.3, 8.3], "bonds_at_the_saddle": "C–C 2.00 Å", "log10_prefactor": 13.7}, {"step": "CCHCHCHCC* → CCHCHCHC* + C*", "times": "2", "rev-vdW-DF2": [-0.65, 1.23, 0.7, 2.9, 4.5], "r²SCAN+rVV10": [-0.75, 1.29, 0.1, 2.5, 4.1], "optB88-vdW": [-0.59, 1.25, 0.5, 2.8, 4.4], "RPBE": [-0.55, 1.14, 1.6, 3.7, 5.2], "bonds_at_the_saddle": "C–C 1.97 Å", "log10_prefactor": 13.8}, {"step": "C* + O* → CO*", "times": "2", "rev-vdW-DF2": [-0.45, 1.25, -0.7, 1.6, 3.3], "r²SCAN+rVV10": [-0.34, 1.33, -1.5, 1.0, 2.7], "optB88-vdW": [-0.59, 1.19, 0.0, 2.2, 3.7], "RPBE": [-0.75, 1.32, -1.4, 1.0, 2.8], "bonds_at_the_saddle": "C–O 2.04 Å", "log10_prefactor": 12.7}, {"step": "CO* + O* → CO2*", "times": "3", "rev-vdW-DF2": [0.62, 1.23, -1.0, 1.3, 2.9], "r²SCAN+rVV10": [0.47, 1.14, -0.1, 2.0, 3.5], "optB88-vdW": [0.7, 1.29, -1.7, 0.7, 2.4], "RPBE": [1.05, 1.63, -5.2, -2.2, -0.1], "bonds_at_the_saddle": "C–O 1.89 Å", "log10_prefactor": 12.1}, {"step": "CO2* → CO2(g)", "times": "3", "rev-vdW-DF2": [0.69, 0.69, 9.2, 10.5, 11.4], "r²SCAN+rVV10": [1.05, 1.05, 5.5, 7.4, 8.7], "optB88-vdW": [0.61, 0.61, 10.0, 11.2, 11.9], "RPBE": [-0.37, 0.0, 13.0, 13.1, 13.1], "log10_prefactor": 16.6}, {"step": "H* + O* → OH*", "times": "11", "rev-vdW-DF2": [-0.11, 0.82, 5.0, 6.4, 7.4], "r²SCAN+rVV10": [-0.13, 0.86, 4.5, 6.1, 7.1], "optB88-vdW": [-0.13, 0.88, 4.3, 5.9, 7.0], "RPBE": [-0.14, 0.95, 3.6, 5.3, 6.5], "bonds_at_the_saddle": "O–H 1.46 Å", "log10_prefactor": 13.6}, {"step": "2 OH* → H2O* + O*", "times": "11/2", "rev-vdW-DF2": [0.6, 0.68, 6.3, 7.4, 8.1], "r²SCAN+rVV10": [0.72, 0.75, 5.6, 6.7, 7.6], "optB88-vdW": [0.62, 0.68, 6.3, 7.3, 8.1], "RPBE": [0.54, 0.8, 5.0, 6.3, 7.2], "bonds_at_the_saddle": "O–H 1.30 Å, H–O 1.16 Å", "log10_prefactor": 13.3}, {"step": "H2O* → H2O(g)", "times": "11/2", "rev-vdW-DF2": [0.65, 0.65, 8.3, 9.4, 10.0], "r²SCAN+rVV10": [0.8, 0.8, 6.8, 8.1, 8.9], "optB88-vdW": [0.65, 0.65, 8.3, 9.3, 10.0], "RPBE": [0.23, 0.23, 12.8, 13.0, 13.1], "log10_prefactor": 15.1}]}, {"dose": "O2", "sum": "2 CCHCHCHC* + 69/4 O2(g) → 10 CO2(g) + 3 H2O(g) + 23/2 O*", "steps": [{"step": "CCHCHCHC* → CHCHC* + CHC*", "times": "2", "rev-vdW-DF2": [-0.08, 1.17, 1.4, 3.5, 5.0], "r²SCAN+rVV10": [-0.24, 1.15, 1.6, 3.7, 5.1], "optB88-vdW": [-0.01, 1.24, 0.7, 2.9, 4.4], "RPBE": [-0.09, 1.22, 0.9, 3.0, 4.6], "bonds_at_the_saddle": "C–C 2.01 Å", "log10_prefactor": 13.8}, {"step": "O2(g) → O2*", "times": "69/4", "rev-vdW-DF2": [-2.22, 0.0, 5.2, 5.1, 5.1], "r²SCAN+rVV10": [-2.15, 0.0, 5.2, 5.1, 5.1], "optB88-vdW": [-2.24, 0.0, 5.2, 5.1, 5.1], "RPBE": [-1.64, 0.0, 5.2, 5.1, 5.1]}, {"step": "O2* → 2 O*", "times": "69/4", "rev-vdW-DF2": [-2.45, 0.23, 10.8, 11.2, 11.5], "r²SCAN+rVV10": [-2.6, 0.33, 9.7, 10.3, 10.7], "optB88-vdW": [-2.46, 0.2, 11.1, 11.4, 11.7], "RPBE": [-2.34, 0.22, 10.9, 11.3, 11.6], "bonds_at_the_saddle": "O–O 1.72 Å", "log10_prefactor": 13.2}, {"step": "CHCHC* + O* → CHCHCO*", "times": "2", "rev-vdW-DF2": [0.47, 1.35, -1.5, 0.9, 2.7], "r²SCAN+rVV10": [0.49, 1.38, -1.9, 0.7, 2.5], "optB88-vdW": [0.41, 1.37, -1.8, 0.7, 2.5], "RPBE": [0.44, 1.55, -3.6, -0.8, 1.2], "bonds_at_the_saddle": "C–O 1.95 Å", "log10_prefactor": 12.8}, {"step": "CHCHCO* → C2H2* + CO*", "times": "2", "rev-vdW-DF2": [-1.02, 0.44, 9.1, 9.8, 10.4], "r²SCAN+rVV10": [-1.07, 0.43, 9.2, 9.9, 10.5], "optB88-vdW": [-0.97, 0.51, 8.3, 9.2, 9.9], "RPBE": [-1.09, 0.49, 8.6, 9.4, 10.0], "bonds_at_the_saddle": "C–C 1.77 Å", "log10_prefactor": 13.7}, {"step": "C2H2* → CHC* + H*", "times": "2", "rev-vdW-DF2": [-0.43, 0.21, 12.4, 12.6, 12.7], "r²SCAN+rVV10": [-0.5, 0.18, 12.7, 12.8, 12.9], "optB88-vdW": [-0.37, 0.28, 11.5, 11.9, 12.1], "RPBE": [-0.44, 0.2, 12.4, 12.6, 12.7], "bonds_at_the_saddle": "C–H 1.55 Å", "log10_prefactor": 14.4}, {"step": "CHC* → C2* + H*", "times": "4", "rev-vdW-DF2": [0.39, 1.05, 3.4, 5.1, 6.4], "r²SCAN+rVV10": [0.32, 1.05, 3.4, 5.2, 6.4], "optB88-vdW": [0.44, 1.11, 2.7, 4.6, 5.9], "RPBE": [0.48, 1.13, 2.5, 4.5, 5.8], "bonds_at_the_saddle": "C–H 1.56 Å", "log10_prefactor": 14.4}, {"step": "C2* + O* → CCO*", "times": "4", "rev-vdW-DF2": [-0.06, 1.77, -6.2, -2.9, -0.6], "r²SCAN+rVV10": [0.02, 1.87, -7.2, -3.8, -1.3], "optB88-vdW": [-0.08, 1.73, -5.8, -2.6, -0.3], "RPBE": [-0.25, 1.9, -7.6, -4.1, -1.6], "bonds_at_the_saddle": "C–O 2.06 Å", "log10_prefactor": 12.7}, {"step": "CCO* → CO* + C*", "times": "4", "rev-vdW-DF2": [-0.96, 0.45, 8.7, 9.5, 10.1], "r²SCAN+rVV10": [-1.08, 0.47, 8.5, 9.4, 10.0], "optB88-vdW": [-0.93, 0.45, 8.7, 9.5, 10.1], "RPBE": [-1.0, 0.44, 8.8, 9.6, 10.2], "bonds_at_the_saddle": "C–C 1.90 Å", "log10_prefactor": 13.5}, {"step": "C* + O* → CO*", "times": "4", "values": "as above"}, {"step": "CO* + O* → CO2*", "times": "10", "values": "as above"}, {"step": "CO2* → CO2(g)", "times": "10", "values": "as above"}, {"step": "H* + O* → OH*", "times": "6", "values": "as above"}, {"step": "2 OH* → H2O* + O*", "times": "3", "values": "as above"}, {"step": "H2O* → H2O(g)", "times": "3", "values": "as above"}]}]}, "competing_reactions": {"fastest_steps_of_each_reactant_and_ligand": {"Rh(EtCp)(chd)*": [{"step": "Rh(EtCp)(chd)* → Rh(EtCp)* + chd*", "note": "Its top is the highest of several saddles.", "rev-vdW-DF2": [-1.78, 0.13, 12.4, 12.6, 12.8], "r²SCAN+rVV10": [-1.86, 0.15, 12.2, 12.5, 12.7], "optB88-vdW": [-1.83, 0.06, 13.0, 13.1, 13.1], "RPBE": [-2.2, 0.04, 13.0, 13.1, 13.1], "bonds_at_the_saddle": "Rh–C 2.62 Å", "log10_prefactor": 13.8}, {"step": "Rh(EtCp)(chd)* → Rh(chd)* + (EtCp)*", "values": "as above"}, {"step": "Rh(EtCp)(chd)* → Rh(cyclo[CH2CHCHCHCHCH])(EtCp)* + H*", "note": "In DFT further bonds parted beyond its top.", "rev-vdW-DF2": [-1.68, 0.55, 8.8, 9.6, 10.2], "r²SCAN+rVV10": [-1.86, 0.56, 8.7, 9.5, 10.1], "optB88-vdW": [-1.62, 0.63, 7.9, 8.8, 9.5], "RPBE": [-1.75, 0.62, 8.0, 8.9, 9.6], "bonds_at_the_saddle": "C–H 1.51 Å", "log10_prefactor": 14.4}, {"step": "Rh(EtCp)(chd)* → Rh(EtCp)(chd)(g)", "rev-vdW-DF2": [3.63, 3.63, -20.8, -13.9, -9.1], "r²SCAN+rVV10": [4.24, 4.24, -27.3, -19.2, -13.6], "optB88-vdW": [3.56, 3.56, -20.1, -13.3, -8.6], "RPBE": [0.45, 0.45, 13.0, 13.1, 13.1], "log10_prefactor": 18.0}], "O2*": [{"step": "O2* → 2 O*", "values": "as above"}, {"step": "O2* → O2(g)", "rev-vdW-DF2": [2.22, 2.22, -6.6, -2.6, 0.2], "r²SCAN+rVV10": [2.15, 2.15, -5.9, -2.0, 0.7], "optB88-vdW": [2.24, 2.24, -6.9, -2.8, 0.0], "RPBE": [1.64, 1.64, -0.4, 2.5, 4.5], "log10_prefactor": 16.9}], "(EtCp)*": [{"step": "(EtCp)* → cyclo[C(CHCH3)CHCHCHCH]* + H*", "values": "as above"}, {"step": "(EtCp)* + O* → cyclo[C(CHCH3)CHCHCHCH]* + OH*", "rev-vdW-DF2": [-0.47, 1.08, 2.2, 4.0, 5.3], "r²SCAN+rVV10": [-0.61, 1.09, 2.1, 3.9, 5.2], "optB88-vdW": [-0.44, 1.12, 1.8, 3.6, 5.0], "RPBE": [-0.16, 1.38, -1.0, 1.3, 3.0], "bonds_at_the_saddle": "C–H 1.38 Å, H–O 1.36 Å", "log10_prefactor": 13.5}], "chd*": [{"step": "chd* → cyclo[CH2CHCHCHCHCH]* + H*", "rev-vdW-DF2": [-0.32, 0.42, 9.5, 10.1, 10.5], "r²SCAN+rVV10": [-0.4, 0.4, 9.8, 10.3, 10.6], "optB88-vdW": [-0.24, 0.52, 8.5, 9.2, 9.7], "RPBE": [-0.09, 0.6, 7.6, 8.5, 9.1], "bonds_at_the_saddle": "C–H 1.46 Å", "log10_prefactor": 13.8}, {"step": "chd* → chd(g)", "rev-vdW-DF2": [2.94, 2.94, -13.0, -7.6, -3.9], "r²SCAN+rVV10": [3.33, 3.33, -17.1, -11.1, -6.8], "optB88-vdW": [2.88, 2.88, -12.4, -7.2, -3.5], "RPBE": [1.52, 1.52, 2.1, 4.8, 6.7], "log10_prefactor": 18.2}]}, "the_precursor_alone": {"about": "One dose and purge of the precursor on the clean face at 400 °C, in rev-vdW-DF2's simulation.", "gases_given_off_less_taken_up_per_nm2": {"H2(g)": 9.4, "Rh(EtCp)(chd)(g)": -1.9, "C6H6(g)": 0.62, "chd(g)": 0.16, "cyclo[C(CHCH3)CHCHCHCH](g)": 0.13}, "left_on_each_nm2": {"CCHCHCC*": 3.3, "C*": 0.63, "CCHCC*": 0.26, "CCHC*": 0.17, "C2*": 0.14}, "one_of_its_routes": "Rh(EtCp)(chd)(g) → Rh(s) + C6H6(g) + 7/5 CCHCHCC* + 41/10 H2(g)", "steps": [{"step": "Rh(EtCp)(chd)(g) → Rh(EtCp)(chd)*", "values": "as above"}, {"step": "Rh(EtCp)(chd)* → Rh(EtCp)* + chd*", "values": "as above"}, {"step": "Rh(EtCp)* → Rh(cyclo[C(CHCH3)CHCHCHCH])* + H*", "rev-vdW-DF2": [-0.35, 0.57, 8.2, 9.1, 9.7], "r²SCAN+rVV10": [-0.44, 0.57, 8.2, 9.0, 9.6], "optB88-vdW": [-0.27, 0.65, 7.4, 8.3, 9.1], "RPBE": [-0.13, 0.58, 8.1, 8.9, 9.6], "bonds_at_the_saddle": "C–H 1.43 Å", "log10_prefactor": 14.0}, {"step": "Rh(cyclo[C(CHCH3)CHCHCHCH])* → Rh* + cyclo[C(CHCH3)CHCHCHCH]*", "rev-vdW-DF2": [0.1, 0.47, 8.1, 9.0, 9.6], "r²SCAN+rVV10": [0.11, 0.48, 8.1, 8.9, 9.5], "optB88-vdW": [0.07, 0.46, 8.3, 9.1, 9.7], "RPBE": [0.23, 0.53, 7.5, 8.5, 9.1], "bonds_at_the_saddle": "Rh–C 2.89 Å", "log10_prefactor": 13.2}, {"step": "cyclo[C(CHCH3)CHCHCHCH]* → cyclo[C(CHCH2)CHCHCHCH]* + H*", "values": "as above"}, {"step": "cyclo[C(CHCH2)CHCHCHCH]* → cyclo[C(CHCH)CHCHCHCH]* + H*", "values": "as above"}, {"step": "cyclo[C(CHCH)CHCHCHCH]* → cyclo[C(CHCH)CCHCHCH]* + H*", "values": "as above"}, {"step": "chd* → cyclo[CH2CHCHCHCHCH]* + H*", "values": "as above"}, {"step": "cyclo[C(CHCH)CCHCHCH]* → cyclo[C(CHC)CCHCHCH]* + H*", "rev-vdW-DF2": [-0.07, 0.6, 7.8, 8.8, 9.5], "r²SCAN+rVV10": [-0.16, 0.6, 7.9, 8.8, 9.5], "optB88-vdW": [-0.02, 0.67, 7.1, 8.2, 8.9], "RPBE": [-0.14, 0.54, 8.5, 9.3, 9.9], "bonds_at_the_saddle": "C–H 1.60 Å", "log10_prefactor": 14.0}, {"step": "cyclo[CH2CHCHCHCHCH]* → C6H6* + H*", "values": "as above"}, {"step": "cyclo[C(CHC)CCHCHCH]* → cyclo[C(CHC)CCCHCH]* + H*", "rev-vdW-DF2": [0.11, 0.68, 7.3, 8.3, 9.1], "r²SCAN+rVV10": [0.11, 0.73, 6.8, 7.9, 8.7], "optB88-vdW": [0.16, 0.75, 6.5, 7.7, 8.5], "RPBE": [0.15, 0.73, 6.7, 7.9, 8.7], "bonds_at_the_saddle": "C–H 1.57 Å", "log10_prefactor": 14.3}, {"step": "cyclo[C(CHC)CCCHCH]* → CCHCHC(C)CHC*", "rev-vdW-DF2": [-0.38, 0.5, 8.5, 9.3, 9.9], "r²SCAN+rVV10": [-0.46, 0.55, 8.0, 8.9, 9.5], "optB88-vdW": [-0.39, 0.56, 7.9, 8.8, 9.5], "RPBE": [-0.37, 0.55, 8.0, 8.9, 9.5], "bonds_at_the_saddle": "C–C 1.86 Å", "log10_prefactor": 13.7}, {"step": "CCHCHC(C)CHC* → CCHCHCC* + CHC*", "rev-vdW-DF2": [-0.45, 1.13, 2.1, 4.1, 5.5], "r²SCAN+rVV10": [-0.55, 1.18, 1.5, 3.6, 5.1], "optB88-vdW": [-0.35, 1.21, 1.1, 3.3, 4.8], "RPBE": [-0.42, 1.2, 1.3, 3.4, 4.9], "bonds_at_the_saddle": "C–C 2.04 Å", "log10_prefactor": 14.0}, {"step": "C6H6* → C6H6(g)", "rev-vdW-DF2": [2.54, 2.54, -9.5, -4.9, -1.7], "r²SCAN+rVV10": [2.94, 2.94, -13.8, -8.4, -4.6], "optB88-vdW": [2.4, 2.4, -8.0, -3.7, -0.6], "RPBE": [0.98, 0.98, 7.2, 8.9, 10.1], "log10_prefactor": 17.5}, {"step": "CHC* → C2* + H*", "times": "3/5", "values": "as above"}, {"step": "C2* → 2 C*", "times": "3/5", "rev-vdW-DF2": [-0.57, 1.45, -1.9, 0.8, 2.6], "r²SCAN+rVV10": [-0.72, 1.53, -2.7, 0.1, 2.0], "optB88-vdW": [-0.42, 1.48, -2.2, 0.5, 2.3], "RPBE": [-0.5, 1.4, -1.4, 1.2, 2.9], "bonds_at_the_saddle": "C–C 1.93 Å", "log10_prefactor": 13.5}, {"step": "CHC* + C* → CCHC*", "times": "2/5", "rev-vdW-DF2": [0.89, 1.95, -7.6, -3.9, -1.4], "r²SCAN+rVV10": [1.07, 2.07, -8.8, -5.0, -2.3], "optB88-vdW": [0.8, 2.01, -8.2, -4.4, -1.8], "RPBE": [0.83, 1.99, -8.0, -4.3, -1.7], "bonds_at_the_saddle": "C–C 1.80 Å", "log10_prefactor": 13.2}, {"step": "CCHC* + C* → CCHCC*", "times": "2/5", "rev-vdW-DF2": [0.58, 1.49, -2.5, 0.2, 2.2], "r²SCAN+rVV10": [0.74, 1.67, -4.4, -1.3, 0.8], "optB88-vdW": [0.57, 1.51, -2.7, 0.1, 2.0], "RPBE": [0.64, 1.52, -2.8, 0.0, 2.0], "bonds_at_the_saddle": "C–C 1.96 Å", "log10_prefactor": 13.3}, {"step": "CCHCC* + H* → CCHCHC*", "times": "2/5", "rev-vdW-DF2": [-0.57, 0.58, 6.7, 7.8, 8.6], "r²SCAN+rVV10": [-0.58, 0.64, 6.1, 7.3, 8.2], "optB88-vdW": [-0.7, 0.6, 6.5, 7.7, 8.5], "RPBE": [-0.71, 0.6, 6.6, 7.7, 8.5], "bonds_at_the_saddle": "C–H 1.64 Å", "log10_prefactor": 13.0}, {"step": "CCHCHC* + C* → CCHCHCC*", "times": "2/5", "rev-vdW-DF2": [0.3, 1.61, -3.7, -0.7, 1.4], "r²SCAN+rVV10": [0.46, 1.79, -5.6, -2.3, 0.0], "optB88-vdW": [0.18, 1.58, -3.4, -0.5, 1.6], "RPBE": [0.21, 1.61, -3.7, -0.7, 1.4], "bonds_at_the_saddle": "C–C 2.03 Å", "log10_prefactor": 13.4}, {"step": "2 H* → H2*, with no saddle by assumption", "times": "41/10", "note": "Many starts of H2* fell apart as they relaxed on the learned potential PET-MAD, so the simulation lets it split and rejoin with no saddle, beside any path that has one. DFT didn't test that.", "reaction_energy_eV": {"rev-vdW-DF2": 0.54, "r²SCAN+rVV10": 0.6, "optB88-vdW": 0.52, "RPBE": 0.48}}, {"step": "H2* → H2(g)", "times": "41/10", "rev-vdW-DF2": [0.59, 0.59, 8.3, 9.3, 10.0], "r²SCAN+rVV10": [0.75, 0.75, 6.5, 7.8, 8.7], "optB88-vdW": [0.52, 0.52, 9.0, 9.8, 10.4], "RPBE": [0.38, 0.38, 10.5, 11.1, 11.5], "log10_prefactor": 14.4}, {"step": "Rh* → Rh(s)", "values": "as above"}]}, "by_thermodynamics": {"about": "Each reactant's most favourable overall reaction by itself or with the film, whatever its rate, among the calculated solids and this network's gases, by rev-vdW-DF2's free energy at 300 °C.", "Rh(EtCp)(chd)": {"reaction": "Rh(EtCp)(chd)(g) → Rh(s) + 35/4 C(s) + 17/4 CH4(g)", "electronic energy, and free energy at 200, 300 and 400 °C with each gas at 1 bar, in eV": {"rev-vdW-DF2": [-5.1, -7.24, -7.64, -8.02], "r²SCAN+rVV10": [-5.25, -7.4, -7.79, -8.17], "optB88-vdW": [-5.29, -7.44, -7.83, -8.21], "RPBE": [-4.25, -6.39, -6.79, -7.17]}, "agreement": "The functionals agree on the sign at 300 °C, where they differ by up to 1.04 eV, or 14% of its mean size."}, "O2": {"reaction": "Rh(s) + O2(g) → RhO2(s)", "electronic energy, and free energy at 200, 300 and 400 °C with each gas at 1 bar, in eV": {"rev-vdW-DF2": [-2.83, -1.84, -1.65, -1.45], "r²SCAN+rVV10": [-3.03, -2.04, -1.85, -1.66], "optB88-vdW": [-3.05, -2.07, -1.87, -1.68], "RPBE": [-1.83, -0.85, -0.65, -0.46]}, "agreement": "The functionals agree on the sign at 300 °C, where they differ by up to 1.22 eV, or 81% of its mean size."}}, "decomposition_in_the_gas": {"method": "Single points in Gaussian bases in our DFT code, on PBE0-D3(BJ) structures, for the single steps that a search with the learned potential OrbMol-v2 found likeliest. Saddles have transition-state theory's rates, and bonds that break without one a ceiling, from rejoining at every collision. The rates are for 10 Pa of the vapour in 100 Pa of N2, and are forward ones alone, so less is lost where the products rejoin. Surfaces, chains and routes of several steps aren't counted, and can be far faster. Against 5 measured rates of silanes' and aluminium alkyls' eliminations at high pressure, the rates were off by a mean factor of 18.1 in ωB97M-V, 19.8 in PBE0-D3(BJ) and 86.0 in r²SCAN-D4. As free-energy barriers, in ωB97M-V, 8 differences between them of over 0.2 eV (0.68 on average) were 29% off, and 100% had the right sign. So ωB97M-V missed our pass mark (tenfold, with differences under 50% off and 85% right in sign). No transition metal's rate was checked, nor the slowing at low pressure. These rates aren't in the simulation.", "Rh(EtCp)(chd)": {"fastest_at_400_°C": "Rh(EtCp)(chd) → Rh(EtCp) + chd", "doubts": ["A cyclic diene can pass its hydrogens to the metal and on to another ligand, or lose them as H2, in several steps, which the total lacks.", "Some of these results are doubtful; see the notes after them."], "log10 of a ceiling on the calculated channels' forward rate per second at 200, 300 and 400 °C": {"ωB97M-V": [-13.1, -7.1, -2.9], "PBE0-D3(BJ)": [-15.3, -8.9, -4.4], "r²SCAN-D4": [-17.5, -10.7, -6.0], "ωB97M(2)": [-20.3, -13.0, -7.9], "CCSD(T)": [-18.8, -11.8, -6.9]}, "notes_on_the_results": {"doubts": ["The fastest channel, Rh(EtCp)(chd) → Rh(EtCp) + chd, needs a change of spin, so its real rate may be lower by many powers of ten.", "ωB97M-V's energy of Rh(EtCp)(chd) → Rh(EtCp) + chd is 52 kJ/mol below CCSD(T)'s 373 (both electronic), so the main value is unsure."]}}, "O2": {"fastest_at_400_°C": "O2 → 2 O", "log10 of a ceiling on the calculated channels' forward rate per second at 200, 300 and 400 °C": {"ωB97M-V": [-48.3, -38.7, -32.0], "PBE0-D3(BJ)": [-49.1, -39.4, -32.5], "r²SCAN-D4": [-51.4, -41.2, -34.1], "ωB97M(2)": [-47.9, -38.4, -31.7], "CCSD(T)": [-45.8, -36.6, -30.2]}}}}, "simulated_growth": {"about": "Simulated every 25 °C. Growth is the metal's atoms a nm² in the last cycle, and counts from 0.15. It's unlimited, as in chemical vapour deposition, if it's over 30 or if a dose of the precursor by itself still deposits over a quarter as much after 200 to 1,900 s of it, on the shared steps, which lack any traps or routes that this cycle's add. That deposit may then still be changing, by tenfold or more. What one reactant deposits otherwise is named at about that share, and etching is a net loss of the metal. Such rates assume an endless supply of gas. Self-limited growth needn't be saturated, since the cycle may clear the residues that stop a reactant by itself. A window is where growth is self-limited, the metal's share of the deposit is within 9 at.% of the film's, the precursor doesn't go on depositing with its residues, and no foreign solid is named. One is named only if it's favoured at the end of every dose (in unlimited growth, of the precursor's), among the elements and the incomplete set of compounds, nearly all binary, that were calculated. The face also has to hold over one atom a nm² of each of its foreign elements, even if only in whole ligands, so a solid may be favoured within a window too. Of several, the one that gains most for each of its atoms is named, though another may be more stable. Where the cycles swing, and no solid passes that test in all of them, one that passes it in over half of them is named. Wherever growth passed those tests as self-limited, up to five cycles were also run with the precursor's dose 100 times as long, and likewise with that of any co-reactant with Al or Zn. The precursor's part of a deposit is its metal, and that co-reactant's is all the rest. Unless that part was then under 4.5 atoms a nm², or under 7.5 times the usual growth, whole runs followed with the dose 10 and 100 times as long, and one that swings gives its mean. A rise from one length to the next is steep if each usual dose's length adds over 0.15 atoms a nm², and over a quarter of the usual growth. Growth doesn't count as self-limited where that part passes 45 atoms a nm² (80 for the precursor on a metal, with a co-reactant of Si or B, or with one of Al or Zn where the precursor alone deposits under 0.15) with or after a steep rise, even if it then levels off. Where the hundredfold dose gave under 45, but over 13.5 and over 22.5 times the usual growth, a dose 1,000 times as long was run too, which counts only if its own rise is steep. All those runs start from the clean face, which a longer dose can poison sooner, so a rise can be missed. The amounts are given up to 400 °C, and not for the further runs. All four functionals put every checked deposition from a halide, a carbonyl or RuO4 too far uphill, by about half of its enthalpy's mean size, so a lack of growth, or etching, may be false even where they agree.", "doubt": "At 100 to 175 °C in RPBE the deposit rises in step with the precursor's dose, though the precursor alone deposits almost nothing. That run has only the shared steps, and may crowd the precursor's own O, N or Si differently, so either result may be false. In the model all sites are alike, and each fragment and top has the best place that was found, so on this face every site can act as the step's edge, and the terraces have no paths of their own. As the precursor lands, a ligand already lets go of much of its hold on the metal, so its binding includes that, and its first barriers aren't those of the whole molecule. Whether a search finds such a form is partly chance, and can make similar precursors' binding differ by over 2 eV. The precursor's carbon has no sink in the model's main runs, so any that stays shuts the face, and limits the growth by assumption. A lack of deposition by the precursor alone, or a window's upper end, is therefore no sign that it's stable. In the other limit, if its carbon can also become graphite with no barrier, which may be too easy, the precursor alone first goes on depositing at 275 °C in rev-vdW-DF2. Only bare C atoms and chains become graphite, so any other fragments can jam the face, and delay that by over 100 K. RhO2 leaves as fast as its vapour pressure in the model allows at 350 to 425 °C in RPBE. That rate is an upper bound, and the pressure can be several powers of ten off, so any etching, onset or end of growth there is unsure. At 150 °C in rev-vdW-DF2 the cycles don't settle, but swing, and their mean is given. Such swings need the model's uniform layer, and may not be real. In rev-vdW-DF2 at 50 to 75, 150 and 325 to 650 °C the cycles leave over 1.5 units of adsorbed oxide on each nm². It's crowded by its footprint, a rough rule on which the growth can depend strongly. Near or below the simulated amounts of O*, DFT's layers rebuild the face or react, so their saturation is unsure, and a real face may go on reacting.", "rev-vdW-DF2": {"outcomes": {"50 to 125 °C": "no growth of Rh, with solid RhO2 favoured", "150 to 650 °C": "self-limited growth"}, "°C": [100, 150, 200, 250, 300, 350, 400], "Rh in a cycle": [0.01, 2.1, 2.7, 2.7, 2.7, 1.9, 2.1], "Rh from the precursor alone, with no sink for its carbon": [0, 0, 0, 0, 0, 0, 0], "Rh from the precursor alone, if its residues can form solids, and its carbon graphite, with no barrier": [0, 0, 0, 0.0068, 2.9, 3.6, 8.0], "where_the_layer_swings_from_cycle_to_cycle_so_that_the_last_ones'_mean_is_given": "150 °C", "C left in broken ligands by its first dose": [20, 20, 20, 19, 18, 18, 19], "at_125_°C_where_the_cycles_give_no_growth": {"left_on_each_nm2": {"O*": 22, "CCHCHC(C)CHC*": 2.7, "CCHCHCHC*": 0.053}, "most_limiting_step": "None was confirmed. Making CCHCHC(C)CHC* → CCHCHCC* + CHC* ten times faster both ways raises the growth a few cycles later from 0.00078 to 0.74, the most of 35 tried that pile up no residue, but that gain fades. Over the last 20 of 200 more cycles the mean growth is 0.0012 with that haste, and 0.0013 without. No other step was followed so long."}}, "r²SCAN+rVV10": {"outcomes": {"50 to 100 °C": "no growth of Rh, with solid Rh2O3 favoured", "125 to 175 °C": "no growth of Rh, with solid RhO2 favoured", "200 to 650 °C": "self-limited growth"}, "°C": [100, 150, 200, 250, 300, 350, 400], "Rh in a cycle": [0, 0, 2.5, 2.4, 2.6, 2.9, 2.7], "Rh from the precursor alone, with no sink for its carbon": [0, 0, 0, 0, 0, 0, 0], "Rh from the precursor alone, if its residues can form solids, and its carbon graphite, with no barrier": [0, 0, 0.0069, 0, 3.1, 3.1, 4.5], "C left in broken ligands by its first dose": [20, 20, 20, 20, 20, 19, 19], "at_175_°C_where_the_cycles_give_no_growth": {"left_on_each_nm2": {"O*": 22, "CCHCHC(C)CHC*": 2.0, "CCHCHCHC*": 1.6}, "most_limiting_step": "None was confirmed. Making CCHCHC(C)CHC* → CCHCHCC* + CHC* ten times faster both ways raises the growth a few cycles later from 0.0067 to 0.037, the most of 34 tried that pile up no residue, but that gain fades. Over the last 20 of 200 more cycles the mean growth is 0.0003 with that haste, and 0.0036 without. No other step was followed so long."}}, "optB88-vdW": {"outcomes": {"50 to 150 °C": "no growth of Rh, with solid RhO2 favoured", "175 to 650 °C": "self-limited growth"}, "°C": [100, 150, 200, 250, 300, 350, 400], "Rh in a cycle": [0, 0, 3.5, 3.4, 3.5, 2.8, 3.9], "Rh from the precursor alone, with no sink for its carbon": [0, 0, 0, 0, 0, 0, 0], "Rh from the precursor alone, if its residues can form solids, and its carbon graphite, with no barrier": [0, 0, 0.015, 0.0076, 4.2, 5.7, 13], "C left in broken ligands by its first dose": [20, 20, 20, 20, 19, 19, 19], "at_150_°C_where_the_cycles_give_no_growth": {"left_on_each_nm2": {"O*": 22, "CCHCHC(C)CHC*": 2.7, "CHCHO*": 0.093}, "most_limiting_step": "Rh(EtCp)* → Rh(cyclo[C(CHCH3)CHCHCHCH])* + H*, in the dose and purge of Rh(EtCp)(chd). Its barrier on the bare face is 0.65 eV. Made ten times faster both ways, it raises the growth a few cycles later from 0.00026 to 0.0025, the most of 37 tried that pile up no residue. Over the last 20 of 200 more cycles the mean growth is 0.0017 with that haste, and 0.00069 without."}}, "RPBE": {"outcomes": {"50 to 75 °C": "unlimited growth, with solid C favoured", "100 to 175 °C": "growth; the deposit rises steeply with a longer dose of Rh(EtCp)(chd), to several layers", "200 to 400 °C": "unlimited growth, with solid C favoured", "425 to 650 °C": "etching"}, "°C": [100, 150, 200, 250, 300, 350, 400], "Rh in a cycle": [2.1, 1.5, 1.2, 2.3, 2.4, 2.2, 0.32], "Rh from the precursor alone, with no sink for its carbon": [0.024, 0, 1.2, 0.98, 0.9, 0.81, 0.31], "Rh from the precursor alone, if its residues can form solids, and its carbon graphite, with no barrier": [2.1, 0.3, 0.85, 3.4, 7.5, 4.8, 3.2], "atoms a nm² in a cycle with longer doses of Rh(EtCp)(chd)": {"100 °C": {"times as long": [1, 10, 100], "Rh": [2.1, 21, 210]}, "125 °C": {"times as long": [1, 10, 100], "Rh": [1.8, 17, 170]}, "150 °C": {"times as long": [1, 10, 100], "Rh": [1.5, 15, 140]}, "175 °C": {"times as long": [1, 10, 100], "Rh": [1.3, 13, 130]}}, "C left in broken ligands by its first dose": [13, 14, 12, 11, 8.2, 5.0, 4.7]}, "rev-vdW-DF2, if every adsorbate crowds every other": {"50 to 150 °C": "no growth of Rh, with solid C favoured", "175 to 325 °C": "no growth of Rh, with solid RhO2 favoured", "350 °C": "self-limited growth", "375 °C": "no growth of Rh, with solid RhO2 favoured", "400 to 650 °C": "self-limited growth"}}, "one_simulated_cycle": {"about": "Cycle 3 of rev-vdW-DF2's simulation at 275 °C, on each nm². Only the largest amounts are given.", "doses": [{"dose": "Rh(EtCp)(chd)", "gases_given_off_less_taken_up": {"H2O(g)": 12, "CO(g)": 3.5, "CO2(g)": 2.8, "Rh(EtCp)(chd)(g)": -2.8, "C6H6(g)": 1.8, "H2(g)": 0.38, "chd(g)": 0.15}, "left_after_its_purge": {"CCHCHCHC*": 3.0, "O*": 0.43, "CCHC*": 0.31, "C2*": 0.29, "CCHCHCC*": 0.29}}, {"dose": "O2", "gases_given_off_less_taken_up": {"O2(g)": -31, "CO2(g)": 18, "H2O(g)": 4.9}, "left_after_its_purge": {"O*": 21, "RhO2*": 0.22}}]}, "simulated_window_up_to_400_°C": {"rev-vdW-DF2": "150 to 400 °C", "r²SCAN+rVV10": "200 to 400 °C", "optB88-vdW": "175 to 400 °C", "RPBE": "none", "agreement": "The functionals disagree on whether there is one.", "rev-vdW-DF2, if every adsorbate crowds every other": "350 and 400 °C", "rev-vdW-DF2, if the steps whose tops weren't found have no barrier": "150 to 400 °C", "what the precursor's own deposition leaves of each window if its carbon can also become graphite with no barrier": {"rev-vdW-DF2": "150 to 250 °C", "r²SCAN+rVV10": "200 to 275 °C", "optB88-vdW": "175 to 250 °C"}, "caveat": "Within rev-vdW-DF2's window, a long dose of the precursor by itself favours solid C. It might go on decomposing on that solid, which the model can't show, so a real window may end far lower.", "solids_within_a_cycle": "At 275 °C rev-vdW-DF2 favours solid C after Rh(EtCp)(chd), by 0.60 eV an atom; and RhO2 after O2, by 0.46 eV an atom. The model keeps such atoms on top, for another dose to remove, so a real film may be less pure, or that solid."}}